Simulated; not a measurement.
{"formula": "Y3InS6", "space_group": "Pnnm", "property": "relaxed structure and formation energy", "method": {"name": "r²SCAN", "program": "dft", "known_error": "On compounds other than oxides and halides in our tests, it missed measured formation enthalpies by 0.06 eV per atom and volumes by 1.6% on average. Its competing phases and elements may have used any of our builds. Put on one zero, their energies agreed within 0.13 meV per atom in nine of ten, but about one magnetic run in fifty ended in another state."}, "notes": ["A learned potential took the relaxation's first steps, and DFT finished it. No distortion of lower symmetry was looked for, except any that an order of spins or orbitals brings, so the crystal may be unstable against one.", "The hull is built from a list of measured and predicted phases of these elements, in the same method. Most of those were relaxed by a learned potential and then loosely by DFT, which in a few left the potential's cell as it was.", "In our tests the cohesive energies of 22 transition metals missed by 0.4 eV per atom on average, and a compound carries its elements' errors in proportion.", "A label such as Y1 counts that element's sites, in the structure's order.", "The formation energy is relative to hcp Y (ferromagnetic in r²SCAN, unlike the real metal; the moments lower that metal by about 40 meV per Y atom), tetragonal In and orthorhombic S₈.", "The gap in r²SCAN is typically 20 to 30% too narrow, by our tests."], "values": {"formation_energy_eV_per_atom": -1.986, "energy_above_hull_meV_per_atom": 12, "cohesive_energy_eV_per_atom": 5.24, "band_gap_eV": 1.38, "gap_is_direct": true, "least_direct_gap_eV": 1.38, "density_g_per_cm3": 4.45, "volume_Å3_per_atom": 21.4, "magnetic_order": "none", "dimensions_of_bonding": 3, "is_polar": false, "nearest_neighbours_Å": {"In–S": 2.45, "Y–S": 2.73}, "neighbours": {"Y1": "8 S at 2.76 to 3.13 Å", "Y2": "7 S at 2.73 to 2.90 Å", "Y3": "8 S at 2.78 to 2.92 Å", "In1": "6 S (2 at 2.45 and 4 at 2.72 Å)", "In2": "6 S (4 at 2.60 and 2 at 2.61 Å) [InS₆ octahedron, angles 84 to 96°]", "S1": "1 In at 2.45 Å and 3 Y (1 at 2.73 and 2 at 2.78 Å)", "S2 and S3": "5 Y at 2.74 to 3.04 Å", "S4": "1 In at 2.61 Å and 4 Y (2 at 2.82 and 2 at 2.96 Å)", "S5 and S6": "2 In at 2.60 to 2.72 Å and 3 Y at 2.83 to 3.13 Å"}, "shortest_distances_of_other_pairs_Å": {"Y–Y": 3.76, "Y–In": 3.8, "In–In": 3.85}, "lowest_mixture_of_other_formulas": [{"formula": "Y2S3", "space_group": "Ia-3", "share_of_atoms": 0.75, "formation_energy_eV_per_atom": -2.408, "structure_is_by_analogy": true}, {"formula": "In2S3", "space_group": "I4_1/amd", "share_of_atoms": 0.25, "formation_energy_eV_per_atom": -0.767, "structure_is_from": "the Materials Project"}], "energy_above_that_mixture_meV_per_atom": 12}, "structure": {"cell": {"a": 13.51, "b": 16.473, "c": 3.847}, "sites": [["Y", "4g", 0.2488, 0.1073, 0], ["Y", "4g", 0.3105, 0.8543, 0], ["Y", "4g", 0.4612, 0.2757, 0], ["In", "2a", 0, 0, 0], ["In", "2c", 0, 0.5, 0], ["S", "4g", 0.1116, 0.8824, 0], ["S", "4g", 0.1126, 0.2539, 0], ["S", "4g", 0.1821, 0.713, 0], ["S", "4g", 0.1919, 0.4796, 0], ["S", "4g", 0.404, 0.5861, 0], ["S", "4g", 0.4805, 0.1047, 0]], "relaxed_in": "r²SCAN", "before_relaxation": {"source": "a calculated one from the Materials Cloud three-dimensional crystals database, as copied in the data set Massive Atomic Diversity", "space_group": "Pnnm", "cell": {"a": 13.296, "b": 16.331, "c": 3.804}, "sites": [["Y", "4g", 0.2495, 0.1069, 0], ["Y", "4g", 0.3111, 0.8542, 0], ["Y", "4g", 0.4602, 0.2754, 0], ["In", "2a", 0, 0, 0], ["In", "2c", 0, 0.5, 0], ["S", "4g", 0.1121, 0.8815, 0], ["S", "4g", 0.1128, 0.2531, 0], ["S", "4g", 0.1818, 0.7138, 0], ["S", "4g", 0.1941, 0.4796, 0], ["S", "4g", 0.4039, 0.5882, 0], ["S", "4g", 0.4782, 0.1054, 0]]}}, "notes_on_the_results": {"notes": ["Through its 8 S, Y1 shares faces with 3 Y, edges with 5 Y and 3 In, and corners with 5 Y and 2 In. Through its 7 S, Y2 shares a face with 1 Y, edges with 7 Y and 2 In, and corners with 5 Y and 1 In. Through its 8 S, Y3 shares faces with 4 Y, edges with 4 Y and 2 In, and corners with 4 Y and 2 In. Through its 6 S, In1 shares edges with 6 Y and 2 In, and corners with 6 Y. Through its 6 S, In2 shares edges with 8 Y and 2 In, and corners with 4 Y.", "The Y₂S₃ in the mixture lies 9 meV per atom below a measured form, which is in space group P2_1/m (COD 4030479).", "Another structure of this formula, one built by analogy with a form of Y₃GaS₆, in space group Cmc2_1, lies 2 meV per atom above the crystal, which counts as a tie, and its volume is about 10% larger.", "The relaxed crystal is itself among the listed phases, one built by analogy with a form of Gd₃InS₆.", "No moments survive from a start with parallel spins.", "The band gap is direct, at Γ."]}, "run_times": {"relaxation_and_ground_state": ["The learned potential PET-MAD, first guess at the structure, which DFT may not use (40 atoms): 14 s on 4 vCPUs (Intel Xeon).", "r²SCAN single point, 2 runs (40 atoms): 44 s (60 k-points) and 69 s (12 k-points, spin-polarised) on 4 vCPUs (Intel Xeon).", "r²SCAN relaxation (40 atoms, 12 k-points, 5 steps): 43 s on 4 vCPUs (Intel Xeon 6975P-C).", "r²SCAN single point with band energies, 2 runs (40 atoms, 12 k-points): 12 s (bands at 5 k-points) and 25 s (bands at 34 k-points) on 16 vCPUs (AMD EPYC).", "Together these used 21 vCPU-minutes."]}}